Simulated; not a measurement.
{"series": "Ions by the loss of I from SiClₙI2, in the gas", "what_changes": "the number of Cl ligands, n", "about": "These values are gathered from the members' own records, and the series may have further members that aren't given here. A pair of members is compared in the methods that have both. The methods disagree on it if two put it in opposite orders, each by more than any stated margin, and it's otherwise too close to tell if one is within that margin. Signs are counted likewise. A percentage is null where the mean size is within the margin. Agreement between methods doesn't show that they're right.", "quantities": [{"quantity": "the threshold at 0 K of dissociative attachment, with the electron on what is lost, in eV", "methods_and_checks": ["A threshold is the least energy that an electron has to bring for the parts at rest, with no barrier or resonance calculated, and a negative one means that the step gives out energy. Single points in PySCF, in a triple-zeta basis with diffuse functions (quadruple zeta for CCSD(T)), on ωB97X-D3(BJ) structures, with a shared spin–orbit shift and, unless the value is vertical, zero-point energy. A member may never have been made. Each ion has the lowest form that any start reached. Other isomers weren't searched for, and may lie lower. Thresholds of attachment aren't checked against measurements."], "members": [{"member": "e⁻ + SiI2 → SiI + I⁻", "ωB97M-V": -0.11, "PBE0-D3(BJ)": -0.09, "r²SCAN-D4": -0.16, "B2GP-PLYP-D3(BJ)": -0.08, "CCSD(T)": -0.19}, {"member": "e⁻ + SiClI2 → SiClI + I⁻", "ωB97M-V": -1.63, "PBE0-D3(BJ)": -1.26, "r²SCAN-D4": -1.24, "B2GP-PLYP-D3(BJ)": -1.36, "CCSD(T)": -1.55}, {"member": "e⁻ + SiCl2I2 → SiCl2I + I⁻", "ωB97M-V": 0.04, "PBE0-D3(BJ)": -0.02, "r²SCAN-D4": -0.15, "B2GP-PLYP-D3(BJ)": 0.06, "CCSD(T)": 0.01}], "agreement": {"margin": 0.05, "all methods": {"on_each_member's_sign": {"agree": 2, "disagree": 1}, "on_each_pair's_order": {"agree": 2, "disagree": 0, "too_close_to_tell": 1}}, "PBE0-D3(BJ) against ωB97M-V": {"on_each_member's_sign": {"agree": 2, "disagree": 0, "too_close_to_tell": 1}, "on_each_pair's_order": {"agree": 3, "disagree": 0}, "mean_difference": 0.11, "mean_absolute_difference_as_percent_of_the_mean_size": 25.3, "mean_absolute_difference_in_changes_between_members_as_percent_of_their_mean_size": 25.7}, "r²SCAN-D4 against ωB97M-V": {"on_each_member's_sign": {"agree": 2, "disagree": 0, "too_close_to_tell": 1}, "on_each_pair's_order": {"agree": 2, "disagree": 0, "too_close_to_tell": 1}, "mean_difference": 0.05, "mean_absolute_difference_as_percent_of_the_mean_size": 35.4, "mean_absolute_difference_in_changes_between_members_as_percent_of_their_mean_size": 34.7}, "B2GP-PLYP-D3(BJ) against ωB97M-V": {"on_each_member's_sign": {"agree": 2, "disagree": 0, "too_close_to_tell": 1}, "on_each_pair's_order": {"agree": 3, "disagree": 0}, "mean_difference": 0.107, "mean_absolute_difference_as_percent_of_the_mean_size": 18.0, "mean_absolute_difference_in_changes_between_members_as_percent_of_their_mean_size": 15.0}, "CCSD(T) against ωB97M-V": {"on_each_member's_sign": {"agree": 2, "disagree": 0, "too_close_to_tell": 1}, "on_each_pair's_order": {"agree": 3, "disagree": 0}, "mean_difference": -0.01, "mean_absolute_difference_as_percent_of_the_mean_size": 10.7, "mean_absolute_difference_in_changes_between_members_as_percent_of_their_mean_size": 9.6}}}, {"quantity": "the threshold at 0 K of dissociative ionisation, in eV", "methods_and_checks": ["A threshold is the least energy that an electron has to bring for the parts at rest, with no barrier or resonance calculated, and a negative one means that the step gives out energy. Single points in PySCF, in a triple-zeta basis with diffuse functions (quadruple zeta for CCSD(T)), on ωB97X-D3(BJ) structures, with a shared spin–orbit shift and, unless the value is vertical, zero-point energy. A member may never have been made. Each ion has the lowest form that any start reached. Other isomers weren't searched for, and may lie lower. The check that follows covers only the members that are marked as within it. On 16 measured thresholds of dissociative ionisation (of halomethanes, three hydrides and three carbonyls), ωB97M-V is off by a mean of 0.25 eV (2.1%), which passes the limit of 3% that was set beforehand, as do its trends."], "members": [{"member": "e⁻ + SiI2 → SiI⁺ + I + 2 e⁻", "ωB97M-V": 9.9, "PBE0-D3(BJ)": 10.21, "r²SCAN-D4": 10.2, "B2GP-PLYP-D3(BJ)": 9.99, "CCSD(T)": 9.93}, {"member": "e⁻ + SiClI2 → SiClI⁺ + I + 2 e⁻", "ωB97M-V": 10.42, "PBE0-D3(BJ)": 10.66, "r²SCAN-D4": 10.61, "B2GP-PLYP-D3(BJ)": 10.53, "CCSD(T)": 10.48}, {"member": "e⁻ + SiCl2I2 → SiCl2I⁺ + I + 2 e⁻", "ωB97M-V": 10.5, "PBE0-D3(BJ)": 10.64, "r²SCAN-D4": 10.56, "B2GP-PLYP-D3(BJ)": 10.54, "CCSD(T)": 10.52}], "agreement": {"margin": 0.05, "all methods": {"on_each_member's_sign": {"agree": 3, "disagree": 0}, "on_each_pair's_order": {"agree": 2, "disagree": 0, "too_close_to_tell": 1}}, "PBE0-D3(BJ) against ωB97M-V": {"on_each_member's_sign": {"agree": 3, "disagree": 0}, "on_each_pair's_order": {"agree": 2, "disagree": 0, "too_close_to_tell": 1}, "mean_difference": 0.23, "mean_absolute_difference_as_percent_of_the_mean_size": 2.2, "mean_absolute_difference_in_changes_between_members_as_percent_of_their_mean_size": 28.3}, "r²SCAN-D4 against ωB97M-V": {"on_each_member's_sign": {"agree": 3, "disagree": 0}, "on_each_pair's_order": {"agree": 2, "disagree": 0, "too_close_to_tell": 1}, "mean_difference": 0.183, "mean_absolute_difference_as_percent_of_the_mean_size": 1.8, "mean_absolute_difference_in_changes_between_members_as_percent_of_their_mean_size": 40.0}, "B2GP-PLYP-D3(BJ) against ωB97M-V": {"on_each_member's_sign": {"agree": 3, "disagree": 0}, "on_each_pair's_order": {"agree": 2, "disagree": 0, "too_close_to_tell": 1}, "mean_difference": 0.08, "mean_absolute_difference_as_percent_of_the_mean_size": 0.8, "mean_absolute_difference_in_changes_between_members_as_percent_of_their_mean_size": 11.7}, "CCSD(T) against ωB97M-V": {"on_each_member's_sign": {"agree": 3, "disagree": 0}, "on_each_pair's_order": {"agree": 2, "disagree": 0, "too_close_to_tell": 1}, "mean_difference": 0.0367, "mean_absolute_difference_as_percent_of_the_mean_size": 0.4, "mean_absolute_difference_in_changes_between_members_as_percent_of_their_mean_size": 6.7}}}, {"quantity": "the threshold at 0 K of dissociative attachment, with the electron on what remains, in eV", "methods_and_checks": ["A threshold is the least energy that an electron has to bring for the parts at rest, with no barrier or resonance calculated, and a negative one means that the step gives out energy. Single points in PySCF, in a triple-zeta basis with diffuse functions (quadruple zeta for CCSD(T)), on ωB97X-D3(BJ) structures, with a shared spin–orbit shift and, unless the value is vertical, zero-point energy. A member may never have been made. Each ion has the lowest form that any start reached. Other isomers weren't searched for, and may lie lower. Thresholds of attachment aren't checked against measurements."], "members": [{"member": "e⁻ + SiI2 → SiI⁻ + I", "ωB97M-V": 1.4, "PBE0-D3(BJ)": 1.31, "r²SCAN-D4": 1.22, "B2GP-PLYP-D3(BJ)": 1.4, "CCSD(T)": 1.23}, {"member": "e⁻ + SiClI2 → SiClI⁻ + I", "ωB97M-V": -0.14, "PBE0-D3(BJ)": 0.09, "r²SCAN-D4": 0.11, "B2GP-PLYP-D3(BJ)": 0.06, "CCSD(T)": -0.12}, {"member": "e⁻ + SiCl2I2 → SiCl2I⁻ + I", "ωB97M-V": -0.2, "PBE0-D3(BJ)": 0.02, "r²SCAN-D4": 0.01, "B2GP-PLYP-D3(BJ)": -0.01, "CCSD(T)": -0.11}], "agreement": {"margin": 0.05, "all methods": {"on_each_member's_sign": {"agree": 1, "disagree": 1, "too_close_to_tell": 1}, "on_each_pair's_order": {"agree": 2, "disagree": 0, "too_close_to_tell": 1}}, "PBE0-D3(BJ) against ωB97M-V": {"on_each_member's_sign": {"agree": 1, "disagree": 1, "too_close_to_tell": 1}, "on_each_pair's_order": {"agree": 3, "disagree": 0}, "mean_difference": 0.12, "mean_absolute_difference_as_percent_of_the_mean_size": 31.0, "mean_absolute_difference_in_changes_between_members_as_percent_of_their_mean_size": 20.0}, "r²SCAN-D4 against ωB97M-V": {"on_each_member's_sign": {"agree": 1, "disagree": 1, "too_close_to_tell": 1}, "on_each_pair's_order": {"agree": 3, "disagree": 0}, "mean_difference": 0.0933, "mean_absolute_difference_as_percent_of_the_mean_size": 36.8, "mean_absolute_difference_in_changes_between_members_as_percent_of_their_mean_size": 26.9}, "B2GP-PLYP-D3(BJ) against ωB97M-V": {"on_each_member's_sign": {"agree": 1, "disagree": 1, "too_close_to_tell": 1}, "on_each_pair's_order": {"agree": 3, "disagree": 0}, "mean_difference": 0.13, "mean_absolute_difference_as_percent_of_the_mean_size": 22.4, "mean_absolute_difference_in_changes_between_members_as_percent_of_their_mean_size": 12.5}, "CCSD(T) against ωB97M-V": {"on_each_member's_sign": {"agree": 3, "disagree": 0}, "on_each_pair's_order": {"agree": 2, "disagree": 0, "too_close_to_tell": 1}, "mean_difference": -0.02, "mean_absolute_difference_as_percent_of_the_mean_size": 16.1, "mean_absolute_difference_in_changes_between_members_as_percent_of_their_mean_size": 16.2}}}]}